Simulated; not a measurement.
{"formula": "ScInSe2", "space_group": "R-3m", "property": "Raman spectrum", "method": {"name": "harmonic modes at Γ, from force constants by displacements in r²SCAN+rVV10, and Born charges and Raman tensors by perturbation theory in r²SCAN, with Placzek's formula for a powder's areas at 532 nm and 300 K, off resonance", "program": "The DFT code, with our own scripts for the modes, their symmetries and their areas", "known_error": "In our tests on 40 insulators, half of 110 measured Raman lines were met within 1.4%, and nine in ten within 7%."}, "notes": ["Strongest means of largest area. Widths aren't calculated, and a narrow line may stand taller."], "caution": "Some of these results are doubtful; see the notes after them.", "structure": {"cell": {"a": 3.896, "c": 22.827}, "sites": [["Sc", "3a", 0, 0, 0], ["In", "3b", 0, 0, 0.5], ["Se", "6c", 0, 0, 0.2665]], "relaxed_in": "r²SCAN+rVV10", "starting_structure": "a calculated one, made by putting other elements into a structure from the Materials Project or the Crystallography Open Database and relaxing it with the learned potential PET-OMat"}, "values": {"lines_allowed_by_symmetry": 2, "strongest_line_cm-1": null, "strongest_line_percent_of_area": null, "strongest_line_efficiency_1e-9_per_cm_per_sr": null, "total_efficiency_1e-9_per_cm_per_sr": null, "lines": [{"frequency_cm-1": 128, "symmetry": "Eg", "area_percent_of_strongest": null, "kinetic_energy_and_motion": "Se 100%"}, {"frequency_cm-1": 168, "symmetry": "A1g", "area_percent_of_strongest": null, "kinetic_energy_and_motion": "Se 100%"}], "optical_modes_by_where_symmetry_allows_them": {"Raman": "A1g + Eg", "infrared": "2A2u + 2Eu"}, "mean_electronic_permittivity": 10.81}, "ground_state": {"method": "r²SCAN+rVV10", "program": "dft", "energy_above_hull_meV_per_atom": 36, "magnetic_order": "none"}, "notes_on_the_results": {"notes": ["In r²SCAN+rVV10 the crystal has almost no gap, so any laser would be in resonance. So the lines' areas are unsettled, and nothing that rests on them counts as a value.", "By the unsettled areas, the line of largest area, at 168 cm⁻¹ and of symmetry A1g, has an efficiency of 9761 × 10⁻⁹ per cm and steradian, and 95% of the area of all the lines. Together, they have 10299 × 10⁻⁹ per cm and steradian.", "In the vibration at 168 cm⁻¹, with the largest move of an atom taken as 0.1 Å, the first-order changes of length include +0.06 Å for Sc–Se (2.72 Å long).", "With a least direct gap of only 0.87 eV in r²SCAN+rVV10, the Raman strengths are rough, and in our test a gap of 1.2 eV gave ZnO the wrong strongest line. They grow fast as a gap narrows, so any error in the gap shows in them, and a laser of 2.33 eV that is near the real gap, or above it, gives other strengths, by resonance.", "A separate calculation of its harmonic spectrum, by frozen waves, found no imaginary mode at its own wavevectors.", "The remaining notes are on the crystal's structure and ground state.", "In r²SCAN+rVV10, a gap as narrow as this crystal's is often half the real one, or less."]}, "run_times": {"this_property": ["r²SCAN+rVV10 finite-difference Γ-point phonons with their ground state (4 atoms, 256 k-points): 27 s on 4 vCPUs (Intel Xeon 6975P-C).", "r²SCAN DFPT permittivity and Born charges with their ground state (4 atoms, 256 k-points, further k-points of its own for the field's response): 45 s on 4 vCPUs (Intel Xeon 6975P-C).", "r²SCAN DFPT Raman tensors and χ⁽²⁾ with their ground state (4 atoms, 6×6×6 k-mesh, 11×11×11 k-mesh for the density and further k-points of its own for the field's response): 2.6 min on 16 vCPUs (Intel Xeon).", "Together these used 46 vCPU-minutes."]}}